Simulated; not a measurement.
{"formula": "C13H16O3Si", "space_group": "Cc", "property": "spin–orbit splittings at the band edges", "method": {"name": "r²SCAN with spin–orbit coupling", "program": "dft", "known_error": "In our tests on 11 semiconductors with no atom heavier than tellurium, r²SCAN's split-off energies were typically 5% under the measured ones (in Carrier and Wei, arXiv:cond-mat/0403409), while its gaps are usually too narrow, and its spin splittings have had only one test against measurement (Sakano et al., arXiv:1205.3005)."}, "notes": ["The bands, and so the gap, were made self-consistent with spin–orbit coupling, with no atom moved.", "Coordinates of k are in the reciprocal axes of the conventional cell.", "The remaining notes are on the crystal's structure and ground state.", "In a crystal of molecules, the gap in r²SCAN+rVV10 was typically 35 to 45% narrower than by G₀W₀ in our tests."], "structure": {"cell": {"a": 17.086, "b": 7.327, "c": 12.512, "beta": 129.01}, "sites": [["H", "4a", 0, 0.0101, 0], ["H", "4a", -0.0036, 0.2968, 0.4957], ["H", "4a", 0.0244, 0.302, 0.3827], ["H", "4a", 0.1482, 0.2262, 0.335], ["H", "4a", 0.1772, 0.4433, 0.3054], ["H", "4a", 0.179, 0.0632, 0.7066], ["H", "4a", 0.2025, 0.2442, 0.2532], ["H", "4a", 0.2925, 0.3254, 0.976], ["H", "4a", 0.324, 0.2099, 0.1227], ["H", "4a", 0.3657, 0.0023, 0.4985], ["H", "4a", 0.3979, 0.3931, 0.7642], ["H", "4a", 0.3826, 0.3971, 0.435], ["H", "4a", 0.4148, 0.0971, 0.6589], ["H", "4a", 0.4646, 0.482, 0.6064], ["H", "4a", 0.452, 0.0952, 0.3587], ["H", "4a", 0.4708, 0.1006, 0.1518], ["Si", "4a", 0.0195, 0.3214, 0.0916], ["C", "4a", 0.0262, 0.4302, 0.958], ["C", "4a", 0.0448, 0.3612, 0.4778], ["C", "4a", 0.0993, 0.1663, 0.8997], ["C", "4a", 0.1056, 0.3398, 0.9615], ["C", "4a", 0.1487, 0.3072, 0.262], ["C", "4a", 0.1534, 0.3186, 0.5899], ["C", "4a", 0.2014, 0.4014, 0.0347], ["C", "4a", 0.2024, 0.1798, 0.6806], ["C", "4a", 0.2307, 0.4325, 0.6107], ["C", "4a", 0.2617, 0.2689, 1.0236], ["C", "4a", 0.3208, 0.3537, 0.7124], ["C", "4a", 0.4356, 0.0301, 0.6019], ["C", "4a", 0.4614, 0.4091, 0.5274], ["O", "4a", 0.0281, 0.0643, 0.8259], ["O", "4a", 0.1919, 0.1261, 0.9369], ["O", "4a", 0.305, 0.1996, 0.7565]], "relaxed_in": "r²SCAN+rVV10", "starting_structure": "a measured one from the Crystallography Open Database"}, "values": {"r²SCAN_gap_without_the_coupling_eV": 3.14, "r²SCAN_gap_with_the_coupling_eV": 3.13, "valence_top_at": "Γ", "conduction_bottom_at": "near k = (0.83, 0, −0.5)", "valence_spin_splitting_meV": 0, "valence_spin_splitting_coefficient_α_eV_Å": "under 0.05", "conduction_spin_splitting_meV": 0}, "ground_state": {"method": "r²SCAN+rVV10", "program": "dft", "energy_above_hull_meV_per_atom": 284, "magnetic_order": "none"}, "notes_on_the_results": {"notes": ["Without the coupling, neither edge is a threefold level that lies clear of the other bands, so no split-off energy is given.", "Spins at the valence edge: the band's two branches lie within 1 meV of each other. Near Γ they have no splitting that is linear in k, or one with a coefficient under 0.05 eV Å.", "Spins at the conduction edge: the band's two branches lie within 1 meV of each other. The edge lies 0.079 Å⁻¹ from the zone-boundary point k = (1, 0, −0.5), where time reversal makes them meet, and 3.1 meV lower than the band there. That is more than the splitting, so the edge has been moved by something else, and no linear coefficient describes it.", "The remaining notes are on the crystal's structure and ground state.", "Its volume ends 6% smaller than in the measured structure from which it began. The calculation leaves out thermal and zero-point expansion."]}, "run_times": {"this_property": ["r²SCAN single point, 2 runs (66 atoms): 14 s (24 k-points) and 21 s (60 k-points) on 16 vCPUs (AMD EPYC).", "r²SCAN single point with band energies, 2 runs (66 atoms, 24 k-points): 28 s (bands at 39 k-points) and 29 s (bands at 47 k-points) on 16 vCPUs (AMD EPYC).", "r²SCAN+SOC single point with band energies (66 atoms, 24 k-points, with a search for the band edges over many further k-points): 2.1 min on 16 vCPUs (AMD EPYC).", "Together these used 58 vCPU-minutes."]}}